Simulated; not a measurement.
{"formula": "Na4Tl3AgO8", "space_group": "C2/m", "property": "spin–orbit splittings at the band edges", "method": {"name": "r²SCAN with spin–orbit coupling", "program": "dft", "known_error": "In our tests on 11 semiconductors with no atom heavier than tellurium, r²SCAN's split-off energies were typically 5% under the measured ones (in Carrier and Wei, arXiv:cond-mat/0403409), while its gaps are usually too narrow, and its spin splittings have had only one test against measurement (Sakano et al., arXiv:1205.3005)."}, "notes": ["The bands, and so the gap, were made self-consistent with spin–orbit coupling, with no atom moved.", "The crystal has an inversion, which with time reversal keeps every level twofold, so no band's spins are split.", "Coordinates of k are in the reciprocal axes of the conventional cell.", "The remaining notes are on the crystal's structure and ground state.", "In our tests on oxides and fluorides of Cu or Ag that is beyond divalent, the gap in r²SCAN was typically 45 to 65% narrower than HSE06's, which may itself be too wide."], "values": {"r²SCAN_gap_without_the_coupling_eV": 1.15, "r²SCAN_gap_with_the_coupling_eV": 1.14, "valence_top_at": "zone-boundary point k = (1, 0, −0.5)", "conduction_bottom_at": "near k = (0.02, 0.48, −0.5)", "valence_spin_splitting_meV": 0, "valence_spin_splitting_coefficient_α_eV_Å": 0, "conduction_spin_splitting_meV": 0, "conduction_spin_splitting_coefficient_α_eV_Å": 0}, "structure": {"cell": {"a": 11.907, "b": 6.516, "c": 6.558, "beta": 122.93}, "sites": [["Na", "2a", 0, 0, 0], ["Na", "2b", 0, 0.5, 0], ["Na", "4f", 0.25, 0.25, 0.5], ["Tl", "2c", 0, 0, 0.5], ["Tl", "4e", 0.25, 0.25, 0], ["Ag", "2d", 0, 0.5, 0.5], ["O", "4i", 0.2248, 0, 0.1976], ["O", "4i", 0.2339, 0, 0.7409], ["O", "8j", 0.0067, 0.2755, 0.7237]], "relaxed_in": "r²SCAN", "starting_structure": "a calculated one from the Alexandria database"}, "ground_state": {"method": "r²SCAN", "program": "dft", "energy_above_hull_meV_per_atom": 28, "magnetic_order": "none"}, "notes_on_the_results": {"notes": ["Without the coupling, neither edge is a threefold level that lies clear of the other bands, so no split-off energy is given."]}, "run_times": {"this_property": ["r²SCAN+SOC single point with band energies (16 atoms, 48 k-points, with a search for the band edges over many further k-points): 19 s on 16 vCPUs (Intel Xeon)."]}}